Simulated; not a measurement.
{"series": "CHC(O)CHCO* + O* → CC(O)CHCO* + OH*, on the clean faces of conductors", "what_changes": "the face", "about": "These values are gathered from the members' own records, and the series may have further members that aren't given here. A pair of members is compared in the methods that have both. The methods disagree on it if two put it in opposite orders, each by more than any stated margin, and it's otherwise too close to tell if one is within that margin. Signs are counted likewise. A percentage is null where the mean size is within the margin. Agreement between methods doesn't show that they're right.", "quantities": [{"quantity": "the reaction's energy, in eV", "methods_and_checks": ["Plane-wave PAW DFT. rev-vdW-DF2 made the structures and vibrations, from starts that learned potentials proposed, and r²SCAN+rVV10, optB88-vdW and RPBE are single points on those structures. optB88-vdW is close kin to rev-vdW-DF2, so their agreement shows little, and RPBE has no dispersion, so it binds large fragments too weakly. A star marks what is adsorbed. Each fragment is alone in its cell on a clean face, where a film that grows is crowded and rough. Energies are electronic, with no zero-point energy unless they say so. Against 9 binding energies of H, O and small molecules on Ru, Rh and Ir, derived from measurements, the mean absolute error was 0.33 eV (29% of the mean size) in rev-vdW-DF2, 0.49 (43%) in r²SCAN+rVV10, 0.33 (29%) in optB88-vdW and 0.29 (25%) in RPBE. In rev-vdW-DF2, all of them were too strong. RPBE's error is mostly that of NH₃ and two alkanes, which it binds too weakly or not at all. In rev-vdW-DF2, 7 differences between them of over 0.2 eV (0.61 on average) were 25% off, and 100% had the right sign. So rev-vdW-DF2 missed our pass mark (0.2 eV and 25%, with differences under 50% off and 85% right in sign). Trends between faces are barely tested. No measured case had a halogen, a precursor or a large ligand, or was on Mo or a compound."], "members": [{"member": "Rh(100)", "rev-vdW-DF2": 0.01, "r²SCAN+rVV10": 0.05, "optB88-vdW": 0.04, "RPBE": -0.29}, {"member": "Ru(10-11)", "rev-vdW-DF2": 0.2, "r²SCAN+rVV10": 0.09, "optB88-vdW": 0.27, "RPBE": 0.3}], "agreement": {"margin": 0.05, "all methods but RPBE": {"on_each_member's_sign": {"agree": 1, "disagree": 0, "too_close_to_tell": 1}, "on_each_pair's_order": {"agree": 0, "disagree": 0, "too_close_to_tell": 1}}, "all methods": {"on_each_member's_sign": {"agree": 1, "disagree": 0, "too_close_to_tell": 1}, "on_each_pair's_order": {"agree": 0, "disagree": 0, "too_close_to_tell": 1}}, "r²SCAN+rVV10 against rev-vdW-DF2": {"on_each_member's_sign": {"agree": 1, "disagree": 0, "too_close_to_tell": 1}, "on_each_pair's_order": {"agree": 0, "disagree": 0, "too_close_to_tell": 1}, "mean_difference": -0.035, "mean_absolute_difference_as_percent_of_the_mean_size": 71.4, "mean_absolute_difference_in_changes_between_members_as_percent_of_their_mean_size": 78.9}, "optB88-vdW against rev-vdW-DF2": {"on_each_member's_sign": {"agree": 1, "disagree": 0, "too_close_to_tell": 1}, "on_each_pair's_order": {"agree": 1, "disagree": 0}, "mean_difference": 0.05, "mean_absolute_difference_as_percent_of_the_mean_size": 47.6, "mean_absolute_difference_in_changes_between_members_as_percent_of_their_mean_size": 21.1}, "RPBE against rev-vdW-DF2": {"on_each_member's_sign": {"agree": 1, "disagree": 0, "too_close_to_tell": 1}, "on_each_pair's_order": {"agree": 1, "disagree": 0}, "mean_difference": -0.1, "mean_absolute_difference_as_percent_of_the_mean_size": 190.5, "mean_absolute_difference_in_changes_between_members_as_percent_of_their_mean_size": 210.5}}}, {"quantity": "the barrier, as the rise from the reactants to the highest of them, the top and the products, in eV", "methods_and_checks": ["Plane-wave PAW DFT. rev-vdW-DF2 made the structures and vibrations, from starts that learned potentials proposed, and r²SCAN+rVV10, optB88-vdW and RPBE are single points on those structures. optB88-vdW is close kin to rev-vdW-DF2, so their agreement shows little, and RPBE has no dispersion, so it binds large fragments too weakly. A star marks what is adsorbed. Each fragment is alone in its cell on a clean face, where a film that grows is crowded and rough. Energies are electronic, with no zero-point energy unless they say so. Against 15 barriers of small molecules on Ru, Rh, Ir and NiAl, derived from measurements (three are those of functionals that match molecular beams, one of them RPBE), the mean absolute error was 0.41 eV (46% of the mean size) in rev-vdW-DF2, 0.50 (55%) in r²SCAN+rVV10, 0.35 (39%) in optB88-vdW and 0.16 (18%) in RPBE. On average rev-vdW-DF2 put the 7 from the gas 0.56 eV (77%) too low, the 5 splittings on the surface 0.29 eV (31%) too low and the 3 recombinations 0.28 eV (22%) too high. In rev-vdW-DF2, 29 differences between them of over 0.2 eV (0.87 on average) were 58% off, and 86% had the right sign. So rev-vdW-DF2 missed our pass mark (0.2 eV and 25%, with differences under 50% off and 85% right in sign). RPBE met it. Trends between faces are barely tested. No measured case had a halogen, a precursor or a large ligand, or was on Mo or a silicide."], "members": [{"member": "Rh(100)", "rev-vdW-DF2": 0.97, "r²SCAN+rVV10": 1.06, "optB88-vdW": 1.01, "RPBE": 0.99}, {"member": "Ru(10-11)", "rev-vdW-DF2": 1.61, "r²SCAN+rVV10": 1.72, "optB88-vdW": 1.57, "RPBE": 1.62}], "agreement": {"margin": 0.05, "all methods but RPBE": {"on_each_member's_sign": {"agree": 2, "disagree": 0}, "on_each_pair's_order": {"agree": 1, "disagree": 0}}, "all methods": {"on_each_member's_sign": {"agree": 2, "disagree": 0}, "on_each_pair's_order": {"agree": 1, "disagree": 0}}, "r²SCAN+rVV10 against rev-vdW-DF2": {"on_each_member's_sign": {"agree": 2, "disagree": 0}, "on_each_pair's_order": {"agree": 1, "disagree": 0}, "mean_difference": 0.1, "mean_absolute_difference_as_percent_of_the_mean_size": 7.8, "mean_absolute_difference_in_changes_between_members_as_percent_of_their_mean_size": 3.1}, "optB88-vdW against rev-vdW-DF2": {"on_each_member's_sign": {"agree": 2, "disagree": 0}, "on_each_pair's_order": {"agree": 1, "disagree": 0}, "mean_difference": 0.0, "mean_absolute_difference_as_percent_of_the_mean_size": 3.1, "mean_absolute_difference_in_changes_between_members_as_percent_of_their_mean_size": 12.5}, "RPBE against rev-vdW-DF2": {"on_each_member's_sign": {"agree": 2, "disagree": 0}, "on_each_pair's_order": {"agree": 1, "disagree": 0}, "mean_difference": 0.015, "mean_absolute_difference_as_percent_of_the_mean_size": 1.2, "mean_absolute_difference_in_changes_between_members_as_percent_of_their_mean_size": 1.6}}}]}